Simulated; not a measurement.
{"formula": "Sr2NiAg", "space_group": "Amm2", "property": "plasma frequency and Fermi velocity", "method": {"name": "r²SCAN", "program": "The DFT code and BoltzTraP2 26.3.1", "known_error": "In our tests on 28 metals, its plasma frequencies missed the measured ones by 13% in the median and were mostly too high, most of all in the magnets Fe and FeSn, at 1.7 and 2.6 times the measured."}, "notes": ["BoltzTraP2 interpolated the bands from 318 irreducible k-points. The sums over the Fermi surface are at 300 K, without spin–orbit coupling. The plasma frequency is Drude's, unscreened. All electrons are taken to have one mean free path λ, which isn't calculated. Correlations that make electrons heavier are left out."], "structure": {"cell": {"a": 4.478, "b": 4.423, "c": 11.524}, "sites": [["Sr", "2a", 0, 0, 0], ["Sr", "2b", 0.5, 0, 0.2807], ["Ni", "2a", 0, 0, 0.6981], ["Ag", "2b", 0.5, 0, 0.5814]], "relaxed_in": "r²SCAN", "starting_structure": "a calculated one from the Alexandria database"}, "values": {"plasma_frequency_eV": 3.55, "rms_fermi_velocity_1e5_m_per_s": 5.15, "resistivity_times_mean_free_path_1e-16_ohm_m2": 21.7, "lowest_plasma_frequency_eV": 2.73, "highest_plasma_frequency_eV": 4.4, "resistivity_times_mean_free_path_along_best_axis_1e-16_ohm_m2": 14.5, "resistivity_times_mean_free_path_along_worst_axis_1e-16_ohm_m2": 37.0}, "ground_state": {"method": "r²SCAN", "program": "dft", "energy_above_hull_meV_per_atom": 110, "magnetic_order": "none"}, "notes_on_the_results": {"notes": ["The plasma frequency is 4.40 eV along a, 3.33 along b and 2.73 along c, with a root mean square of 3.55. On their own k-mesh, these sums have 0.52 states per eV and atom at the Fermi level.", "The resistivity times λ is 14.5 × 10⁻¹⁶ Ω m² along a, 23.6 along b and 37.0 along c, with a harmonic mean of 21.7."]}, "run_times": {"this_property": ["r²SCAN single point with band energies, 3 runs (4 atoms, 420 k-points): from 34 s (bands at 132 k-points) to 54 s (bands at 320 k-points) on 4 vCPUs (Intel Xeon), summing to 2.0 min.", "BoltzTraP2, band interpolation and Boltzmann transport, 2 runs (4 atoms, 3 bands): 4 s (132 irreducible k-points) and 4 s (318 irreducible k-points) on 4 vCPUs (Intel Xeon).", "Together these used 8.7 vCPU-minutes."]}}